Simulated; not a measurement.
{"formula": "NaTlCl3", "space_group": "R3", "property": "effective masses", "method": {"name": "r²SCAN+rVV10 without spin–orbit coupling or phonons, as the bare bands' conductivity masses, averaged over each edge's carriers at 300 K", "program": "The DFT code and BoltzTraP2 26.3.1"}, "notes": ["A carrier's mass is the harmonic mean over directions.", "The distance to the next band is the least at one k-point, among the states within 0.1 eV of the edge.", "Coordinates of k are in the reciprocal axes of the conventional cell.", "The remaining notes are on the crystal's structure and ground state.", "The gap of a halide in r²SCAN+rVV10 is typically 25 to 35% too narrow, by our tests."], "caution": "Some of these results are doubtful; see the notes after them.", "values": {"electron_mass_mₑ": 5.0, "electron_masses_by_direction_mₑ": {"in the ab plane": 5.2, "along c": 4.6}, "electron_density_of_states_mass_mₑ": 7.7, "effective_density_of_conduction_states_at_300_K_per_cm3": 5.3e+20, "conduction_bottom_at": "zone-boundary point k = (0, 0, 1.5)", "distance_to_the_next_conduction_band_eV": 2.89, "hole_mass_mₑ": 3.5, "hole_masses_by_direction_mₑ": {"in the ab plane": 4.4, "along c": 2.5}, "hole_density_of_states_mass_mₑ": 8.7, "effective_density_of_valence_states_at_300_K_per_cm3": 6.4e+20, "valence_top_at": "near k = (0.03, 0.29, 1.26)", "distance_to_the_next_valence_band_eV": 0.82}, "structure": {"cell": {"a": 7.017, "c": 19.21}, "sites": [["Na", "3a", 0, 0, 0], ["Na", "3a", 0, 0, 0.4816], ["Tl", "3a", 0, 0, 0.1981], ["Tl", "3a", 0, 0, 0.6743], ["Cl", "9b", 0.0058, 0.3176, 0.7458], ["Cl", "9b", 0.0193, 0.6049, 0.2533]], "relaxed_in": "r²SCAN+rVV10", "starting_structure": "a calculated one from the Alexandria database"}, "ground_state": {"method": "r²SCAN+rVV10", "program": "dft", "energy_above_hull_meV_per_atom": 27, "magnetic_order": "none"}, "notes_on_the_results": {"on_the_method": {"known_error": "We have no test on bands as narrow as its electrons' and holes', whose masses depend strongly on the functional, and whose real carriers often hop as small polarons."}}, "run_times": {"this_property": ["r²SCAN+rVV10 single point with band energies, 3 runs (10 atoms, 50 k-points): from 9 s (bands at 14 k-points) to 18 s (bands at 40 k-points) on 4 vCPUs (Intel Xeon), summing to 42 s.", "r²SCAN+rVV10 single point with band energies, 3 runs (10 atoms, 50 k-points): from 21 s (bands at 292 k-points) to 44 s (bands at 320 k-points) on 16 vCPUs (Intel Xeon), summing to 93 s.", "BoltzTraP2, band interpolation and Boltzmann transport (10 atoms, 2 bands, 306 irreducible k-points): 4 s on 4 vCPUs (AMD EPYC).", "Together these used 28 vCPU-minutes."]}}